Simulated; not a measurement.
{"formula": "Sr2La4Mg2RuO12", "space_group": "I4/mmm", "property": "magnetic moments under pressure", "method": {"name": "r²SCAN, from cells of slightly less and more volume with the shape and atoms relaxed, at 0 K", "program": "dft", "known_error": "In our tests of r²SCAN on three strongly magnetic metals, the net moment's fall with pressure was within 12% of the measured one in two of them, but three times too small in YFe₂, and in 29 crystals whose d ln m/d ln V was 1 or more, another meta-GGA found no magnetic order in half, and typically differed by a factor of two in the rest."}, "notes": ["The remaining notes are on the crystal's structure and ground state.", "Without a U, r²SCAN can turn an insulating oxide or halide with moments into a metal.", "r²SCAN can give a metal moments that are too large, or that the real one lacks, and can choose the wrong order."], "caution": "The crystal's structure or ground state is in some doubt; see the notes after the results.", "structure": {"cell": {"a": 3.88, "c": 37.847}, "sites": [["Sr", "4e", 0, 0, 0.4518], ["La", "4e", 0, 0, 0.1212], ["La", "4e", 0, 0, 0.2125], ["Mg", "4e", 0, 0, 0.3335], ["Ru", "2a", 0, 0, 0], ["O", "4c", 0, 0.5, 0], ["O", "4e", 0, 0, 0.055], ["O", "4e", 0, 0, 0.2741], ["O", "4e", 0, 0, 0.3899], ["O", "8g", 0, 0.5, 0.1669]], "relaxed_in": "r²SCAN", "starting_structure": "a calculated one from the Alexandria database"}, "values": {"log_moment_slope_with_log_volume": 0.12, "hydrostatic_bulk_modulus_GPa": 151}, "ground_state": {"method": "r²SCAN", "program": "dft", "energy_above_hull_meV_per_atom": 51, "magnetic_order": "ferromagnetic", "kind_of_order_is_decided_in_this_method": false}, "notes_on_the_results": {"notes": ["With 2% less and more volume (steps of 0.02 in ln V), and the shape and atoms relaxed, in the same magnetic order, the pressure changes by +3.15 and −2.88 GPa, which is a bulk modulus of 151 GPa. Each 1% of volume changes a by 0.34% and c by 0.32%.", "The integral of the spin density's size, which is 0.10 μB per atom, changes by −0.34% when squeezed and by +0.16% when stretched, so d ln m/d ln V is 0.12. The net moment changes by −0.004 and 0.000 μB per formula unit.", "The remaining notes are on the crystal's structure and ground state.", "Another structure of this formula, one from the Materials Project in space group P4/nmm, lies 9 meV per atom below the crystal.", "The magnetic order is undecided, since the lowest states are too close to rank with confidence.", "The Ru ions lie on a symmetry axis and, by a rough count from the net moment, may have their d level partly filled, and no run started from a Jahn–Teller distortion that alternates from ion to ion. So r²SCAN could have missed a gap that needs such a distortion, or an order of the orbitals or charges.", "The ground state leaves out spin–orbit coupling, which is strong on Ru, and can change or remove the moments, and with them the order and any gap."]}, "run_times": {"this_property": ["r²SCAN relaxation in a fixed cell, 7 runs (21 atoms, 324 k-points, spin-polarised): from 30 s (4 steps) to 1.9 min (5 steps) on 16 vCPUs, summing to 7.7 min."]}}